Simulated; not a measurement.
{"formula": "K2SnF8", "space_group": "C2/m", "property": "electric field gradients and quadrupole couplings", "method": {"name": "r²SCAN", "program": "dft", "known_error": "In our tests on 74 crystals, 83 quadrupole couplings of various elements lay typically 10% from the measured ones, and within 25% four times in five, though small ones can be far off."}, "notes": ["The gradients are for atoms at rest. Vzz is the tensor's principal value of largest size. A coupling is the size of eQVzz/h, for the isotope's tabulated quadrupole moment Q (Stone, IAEA, INDC(NDS)-0833, 2021). A site's number counts its element's sites in the structure's order.", "Spin–orbit coupling is left out, which can move the gradients at and beside Sn. In our tests it moved some heavy elements' by next to nothing, and Bi's in Bi₂Se₃ by over half.", "The remaining notes are on the crystal's structure and ground state.", "The gap of a halide in r²SCAN is typically 25 to 35% too narrow, by our tests."], "caution": "The crystal's structure or ground state is in some doubt; see the notes after the results.", "structure": {"cell": {"a": 12.282, "b": 6.039, "c": 6.638, "beta": 129.39}, "sites": [["K", "4i", 0.248, 0, 0.7369], ["Sn", "2a", 0, 0, 0], ["F", "4i", 0.1694, 0, 0.0233], ["F", "4i", 0.4274, 0, 0.3919], ["F", "8j", 0.0878, 0.2276, 0.2737]], "relaxed_in": "r²SCAN", "starting_structure": "a calculated one from the Alexandria database"}, "values": {"sites": {"K": {"Vzz_1e21_V_per_m2": -1.9, "asymmetry": 0.51, "Vzz_axis": "towards a neighbouring F", "isotope": "39K", "quadrupole_coupling_size_MHz": 2.77, "highest_NQR_line_MHz": 1.44}, "Sn": {"Vzz_1e21_V_per_m2": 2.71, "asymmetry": 0.68}, "F1": {"Vzz_1e21_V_per_m2": 10.3, "asymmetry": 0.03}, "F2": {"Vzz_1e21_V_per_m2": 61.7, "asymmetry": 0.02}, "F3": {"Vzz_1e21_V_per_m2": 10.4, "asymmetry": 0.1}}}, "ground_state": {"method": "r²SCAN", "program": "dft", "energy_above_hull_meV_per_atom": 22, "magnetic_order": "none"}, "notes_on_the_results": {"notes": ["The remaining notes are on the crystal's structure and ground state.", "The crystal's relaxation moved far from the starting structure."]}, "run_times": {"this_property": ["r²SCAN single point with electric field gradients (11 atoms, 6×6×6 k-mesh): 11 s on 4 vCPUs (AMD EPYC)."]}}